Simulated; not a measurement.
{"formula": "Sr2Zn2SnSi", "space_group": "P-6m2", "property": "Bader charges", "method": {"name": "r²SCAN, with Bader's analysis of the density", "program": "our DFT code", "known_error": "In our tests on over 100 crystals, our DFT code's and VASP's mean charges of an element differed by 0.01 e in the median, and by about 0.3 e at most, in perchlorates, where our DFT code's match a calculation with all the electrons."}, "notes": ["Sites are numbered by element in the order of the structure's list, and are given only where an element's atoms differ by 0.05 e or more.", "A Bader charge is not an oxidation state: in a salt it's usually smaller, and in an alloy it also counts how the atoms share the space.", "Our own script averages the atoms' charges, and gives any maximum of the density on a bond between two like atoms of a non-metal or metalloid to those atoms.", "Electrons between the atoms, as in an electride, count as an atom's unless the density has a maximum there.", "The values leave out spin–orbit coupling."], "structure": {"cell": {"a": 4.448, "c": 9.147}, "sites": [["Sr", "2g", 0, 0, 0.2403], ["Zn", "1c", "1/3", "2/3", 0], ["Zn", "1f", "2/3", "1/3", 0.5], ["Sn", "1d", "1/3", "2/3", 0.5], ["Si", "1e", "2/3", "1/3", 0]], "relaxed_in": "r²SCAN", "starting_structure": "a calculated one from the Open Quantum Materials Database"}, "values": {"mean_charges_e": {"Sr": 1.4, "Zn": -0.23, "Sn": -1.08, "Si": -1.27}, "charges_of_unlike_sites_e": {"Zn1": -0.18, "Zn2": -0.28}, "mean_basin_volumes_Å3": {"Sr": 20.5, "Zn": 22.2, "Sn": 37.6, "Si": 33.7}}, "ground_state": {"method": "r²SCAN", "program": "our DFT code", "energy_above_hull_meV_per_atom": 30, "magnetic_order": "none"}, "run_times": {"this_property": ["Our DFT code, r²SCAN single point with Bader charges (6 atoms, 726 k-points): 19 s on 4 vCPUs (AMD EPYC)."]}}